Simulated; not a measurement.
{"formula": "Cs3BaHg2Cl9", "space_group": "P-3m1", "property": "Bader charges", "method": {"name": "r²SCAN+rVV10, with Bader's analysis of the density", "program": "our DFT code", "known_error": "In our tests on over 100 crystals, our DFT code's and VASP's mean charges of an element differed by 0.01 e in the median, and by about 0.3 e at most, in perchlorates, where our DFT code's match a calculation with all the electrons."}, "notes": ["Sites are numbered by element in the order of the structure's list, and are given only where an element's atoms differ by 0.05 e or more.", "A Bader charge is not an oxidation state: in a salt it's usually smaller, and in an alloy it also counts how the atoms share the space.", "Our own script averages the atoms' charges, and gives any maximum of the density on a bond between two like atoms of a non-metal or metalloid to those atoms.", "The values leave out spin–orbit coupling.", "The remaining notes are on the crystal's structure and ground state.", "The gap of a halide in r²SCAN+rVV10 is typically 25 to 35% too narrow, by our tests."], "structure": {"cell": {"a": 7.636, "c": 9.852}, "sites": [["Cs", "1a", 0, 0, 0], ["Cs", "2d", "1/3", "2/3", 0.2932], ["Ba", "1b", 0, 0, 0.5], ["Hg", "2d", "1/3", "2/3", 0.8461], ["Cl", "3e", 0.5, 0, 0], ["Cl", "6i", 0.1715, 0.8285, 0.6921]], "relaxed_in": "r²SCAN+rVV10", "starting_structure": "a calculated one from the Alexandria database"}, "values": {"mean_charges_e": {"Cs": 0.89, "Ba": 1.58, "Hg": 0.97, "Cl": -0.69}, "charges_of_unlike_sites_e": {"Cl1": -0.63, "Cl2": -0.71}, "mean_basin_volumes_Å3": {"Cs": 41.0, "Ba": 26.1, "Hg": 19.1, "Cl": 33.8}}, "ground_state": {"method": "r²SCAN+rVV10", "program": "our DFT code", "energy_above_hull_meV_per_atom": 52, "magnetic_order": "none"}, "run_times": {"this_property": ["Our DFT code, r²SCAN+rVV10 single point with Bader charges (15 atoms, 100 k-points): 33 s on 4 vCPUs (Intel Xeon)."]}}